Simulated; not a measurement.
{"formula": "UCoGe", "space_group": "Pnma", "property": "Bader charges", "method": {"name": "r²SCAN, with Bader's analysis of the density", "program": "our DFT code", "known_error": "In our tests on over 100 crystals, our DFT code's and VASP's mean charges of an element differed by 0.01 e in the median, and by about 0.3 e at most, in perchlorates, where our DFT code's match a calculation with all the electrons."}, "notes": ["A Bader charge is not an oxidation state: in a salt it's usually smaller, and in an alloy it also counts how the atoms share the space.", "Our own script averages the atoms' charges, and gives any maximum of the density on a bond between two like atoms of a non-metal or metalloid to those atoms.", "Electrons between the atoms, as in an electride, count as an atom's unless the density has a maximum there.", "The values leave out spin–orbit coupling.", "The remaining notes are on the crystal's structure and ground state.", "A partly filled 5f shell has several states in r²SCAN, and a calculation can end in one that is up to 0.1 eV per atom above the lowest, with another gap and another ranking of the magnetic orders. In our tests, r²SCAN's volumes for metals with moments on uranium ran from 4% too small to 7% too large.", "DFT can miss strong correlation in the 5f bands of uranium, so the real states at the Fermi level may be quite different.", "r²SCAN can give a metal moments that are too large, or that the real one lacks, and can choose the wrong order."], "caution": "The crystal's structure or ground state is in some doubt; see the notes after the results.", "structure": {"cell": {"a": 6.91, "b": 4.267, "c": 7.179}, "sites": [["U", "4c", 0.0085, 0.25, 0.2175], ["Co", "4c", 0.281, 0.25, 0.9208], ["Ge", "4c", 0.2014, 0.25, 0.5879]], "relaxed_in": "r²SCAN", "starting_structure": "a calculated one from the Materials Project"}, "values": {"mean_charges_e": {"U": 1.36, "Co": -0.5, "Ge": -0.86}, "mean_basin_volumes_Å3": {"U": 20.1, "Co": 14.5, "Ge": 18.3}}, "ground_state": {"method": "r²SCAN", "program": "our DFT code", "energy_above_hull_meV_per_atom": 0, "magnetic_order": "ferrimagnetic", "kind_of_order_is_decided_in_this_method": false}, "notes_on_the_results": {"notes": ["The remaining notes are on the crystal's structure and ground state.", "The ground state's moments on uranium are the spins alone, without the orbital moments that spin–orbit coupling brings. The real moments on uranium, and their order, may be quite different, and in many such metals they vanish.", "The magnetic order is undecided, since the lowest states are too close to rank with confidence."]}, "run_times": {"this_property": ["Our DFT code, r²SCAN single point with Bader charges (12 atoms, 432 k-points, spin-polarised): 94 s on 16 vCPUs (AMD EPYC)."]}}